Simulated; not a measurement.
{"formula": "SrGeS2", "space_group": "Pm", "property": "electronic permittivity and Born charges", "method": {"name": "HSE06 perturbation theory, with the ions held, on the structure from r²SCAN", "program": "dft", "known_error": "In our tests of HSE06 on 19 crystals without moments, the electronic permittivity was typically 2% from the measured one, and at worst 35% too low."}, "notes": ["The indices and the reflectance, at normal incidence, hold well below the gap and above the vibrations, and the polarisability is by Clausius and Mossotti's relation. A single permittivity is a mean over directions, and the single index and the reflectance follow from the mean electronic permittivity. The principal indices are listed lowest first, and the birefringence is their spread.", "Tensors have x along a and y in the plane of a and b, and a Born tensor is that of the atom at its site's listed position, with a row for each direction of the field. An element's sites are numbered in the structure's order.", "The structure's stability wasn't tested in HSE06."], "caution": "Some of these results are doubtful; see the notes after them.", "structure": {"cell": {"a": 4.174, "b": 4.06, "c": 5.79, "beta": 106.62}, "sites": [["Sr", "1a", 0, 0, 0], ["Ge", "1b", 0.369, 0.5, 0.4667], ["S", "1a", 0.7091, 0, 0.4406], ["S", "1b", 0.4555, 0.5, 0.873]], "relaxed_in": "r²SCAN", "starting_structure": "a calculated one from the Alexandria database"}, "values": {"electronic_permittivity": 7.44, "refractive_index": 2.73, "principal_refractive_indices": [2.491, 2.63, 3.034], "birefringence": 0.543, "reflectance_below_the_gap": 0.215, "electronic_polarisability_Å3_per_formula_unit": 15.3, "electronic_permittivity_tensor": [[6.85, 0, -0.21], [0, 9.21, 0], [-0.21, 0, 6.28]], "born_charges_e": [{"site": "Sr", "mean": 2.56, "tensor": [[2.5, 0, 0.26], [0, 2.3, 0], [0.19, 0, 2.89]]}, {"site": "Ge", "mean": 2.44, "tensor": [[1.51, 0, -0.67], [0, 4.1, 0], [-0.48, 0, 1.72]]}, {"site": "S1", "mean": -2.85, "tensor": [[-2.2, 0, 0.11], [0, -4.67, 0], [0.11, 0, -1.67]]}, {"site": "S2", "mean": -2.16, "tensor": [[-1.81, 0, 0.3], [0, -1.74, 0], [0.18, 0, -2.93]]}]}, "ground_state": {"method": "r²SCAN", "program": "dft", "energy_above_hull_meV_per_atom": 68, "magnetic_order": "none"}, "notes_on_the_results": {"notes": ["Where the gap without exact exchange is narrow or closed, as it is here, HSE06's electronic permittivity can be far off.", "The remaining notes are on the crystal's structure and ground state.", "At its size, the gap in r²SCAN is typically 20 to 40% too narrow, by our tests, and can be under half the real one."]}, "run_times": {"this_property": ["HSE06 single point (4 atoms, 90 k-points): 14 s on 16 vCPUs (Intel Xeon).", "HSE06 DFPT permittivity and Born charges with their ground state (4 atoms, 90 k-points, 1,176-point k-mesh for the field's response in a reduced basis, 1,960-point k-mesh for the sum of the electric susceptibility, 18-point k-mesh for the exact exchange in that response): 34 min on 32 vCPUs (Intel Xeon).", "Together these used 18 vCPU-hours."]}}